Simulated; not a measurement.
{"formula": "Zr3Ag2Zn4", "space_group": "P-3m1", "property": "electric field gradients and quadrupole couplings", "method": {"name": "r²SCAN", "program": "dft", "known_error": "In our tests on 74 crystals, 83 quadrupole couplings of various elements lay typically 10% from the measured ones, and within 25% four times in five, though small ones can be far off."}, "notes": ["The gradients are for atoms at rest. Vzz is the tensor's principal value of largest size. A coupling is the size of eQVzz/h, for the isotope's tabulated quadrupole moment Q (Stone, IAEA, INDC(NDS)-0833, 2021). A site's number counts its element's sites in the structure's order."], "caution": "Some of these results are doubtful; see the notes after them.", "values": {"sites": {"Zr1": {"Vzz_1e21_V_per_m2": -1.5, "asymmetry": 0.0, "isotope": "91Zr", "quadrupole_coupling_size_MHz": 6.38, "highest_NQR_line_MHz": 1.91}, "Zr2": {"Vzz_1e21_V_per_m2": 0.3, "asymmetry": 0.0, "isotope": "91Zr", "quadrupole_coupling_size_MHz": 1.27, "highest_NQR_line_MHz": 0.38}, "Ag": {"Vzz_1e21_V_per_m2": 4.48, "asymmetry": 0.0}, "Zn1": {"Vzz_1e21_V_per_m2": -0.42, "asymmetry": 0.0, "Vzz_axis": "along c (towards a neighbouring Zn)", "isotope": "67Zn", "quadrupole_coupling_size_MHz": 1.24, "highest_NQR_line_MHz": 0.372}, "Zn2": {"Vzz_1e21_V_per_m2": 0.86, "asymmetry": 0.0, "Vzz_axis": "along c (along its bonds to Ag and Zr)", "isotope": "67Zn", "quadrupole_coupling_size_MHz": 2.55, "highest_NQR_line_MHz": 0.765}}}, "structure": {"cell": {"a": 4.618, "c": 8.533}, "sites": [["Zr", "1a", 0, 0, 0], ["Zr", "2d", "1/3", "2/3", 0.2319], ["Ag", "2d", "1/3", "2/3", 0.5748], ["Zn", "2c", 0, 0, 0.3505], ["Zn", "2d", "1/3", "2/3", 0.891]], "relaxed_in": "r²SCAN", "starting_structure": "a calculated one from the Alexandria database"}, "ground_state": {"method": "r²SCAN", "program": "dft", "energy_above_hull_meV_per_atom": 100, "magnetic_order": "none"}, "notes_on_the_results": {"notes": ["At Zr1, Zr2 and Ag, a coarser mesh of k-points may change the gradient by up to a quarter, or by 0.04 × 10²¹ V/m² where it is small."]}, "run_times": {"this_property": ["r²SCAN single point with electric field gradients, 2 runs (9 atoms): 14 s (1,536 k-points) and 18 s (3,087 k-points) on 16 vCPUs (AMD EPYC)."]}}